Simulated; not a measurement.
{"formula": "BaTa(BF4)F6", "space_group": "P2/c", "property": "spin–orbit splittings at the band edges", "method": {"name": "r²SCAN with spin–orbit coupling", "program": "dft", "known_error": "In our tests on 11 semiconductors with no atom heavier than tellurium, r²SCAN's split-off energies were typically 5% under the measured ones (in Carrier and Wei, arXiv:cond-mat/0403409), while its gaps are usually too narrow, and its spin splittings have had only one test against measurement (Sakano et al., arXiv:1205.3005)."}, "notes": ["The bands, and so the gap, were made self-consistent with spin–orbit coupling, with no atom moved.", "The crystal has an inversion, which with time reversal keeps every level twofold, so no band's spins are split.", "Coordinates of k are in the reciprocal axes of the conventional cell.", "The remaining notes are on the crystal's structure and ground state.", "The gap of a halide in r²SCAN is typically 25 to 35% too narrow, by our tests.", "With spin–orbit coupling a gap in r²SCAN is usually too narrow, so it needn't be nearer the real one than the gap without."], "caution": "The crystal's structure or ground state is in some doubt; see the notes after the results.", "values": {"r²SCAN_gap_without_the_coupling_eV": 6.66, "r²SCAN_gap_with_the_coupling_eV": 6.55, "valence_top_at": "near k = (0.17, 0.5, −0.5)", "conduction_bottom_at": "zone-boundary point k = (0.5, 0.5, 0)", "valence_spin_splitting_meV": 0, "valence_spin_splitting_coefficient_α_eV_Å": 0, "conduction_spin_splitting_meV": 0, "conduction_spin_splitting_coefficient_α_eV_Å": 0}, "structure": {"cell": {"a": 8.903, "b": 9.073, "c": 10.365, "beta": 91.16}, "sites": [["Ba", "4g", 0.2424, 0.1958, 0.0248], ["Ta", "4g", 0.26, 0.3157, 0.4523], ["B", "2e", 0, 0.9368, 0.25], ["B", "2f", 0.5, 0.948, 0.25], ["F", "4g", 0.0423, 0.0263, 0.1463], ["F", "4g", 0.0469, 0.3088, 0.4763], ["F", "4g", 0.1202, 0.1516, 0.7902], ["F", "4g", 0.2206, 0.3039, 0.2686], ["F", "4g", 0.2519, 0.4737, 0.9334], ["F", "4g", 0.2652, 0.1063, 0.467], ["F", "4g", 0.2943, 0.3458, 0.6283], ["F", "4g", 0.3817, 0.038, 0.2062], ["F", "4g", 0.452, 0.14, 0.8518], ["F", "4g", 0.4708, 0.3141, 0.4198]], "relaxed_in": "r²SCAN", "starting_structure": "a guess, made by putting other elements into another crystal's structure, and relaxing or resizing it with learned potentials"}, "ground_state": {"method": "r²SCAN", "program": "dft", "energy_above_hull_meV_per_atom": 0, "magnetic_order": "none"}, "notes_on_the_results": {"notes": ["Without the coupling, neither edge is a threefold level that lies clear of the other bands, so no split-off energy is given.", "The remaining notes are on the crystal's structure and ground state.", "The crystal's relaxation began in space group P-1 with 52 atoms in the primitive cell, and ended within 0.03 Å of the higher symmetry of space group P2/c.", "The ground state's band edges weren't searched for again with spin–orbit coupling, so its gap with that may be too wide."]}, "run_times": {"this_property": ["r²SCAN+SOC single point with band energies (52 atoms, 12 k-points, with a search for the band edges over many further k-points): 62 s on 16 vCPUs (AMD EPYC)."]}}